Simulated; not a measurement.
{"material": "amorphous Sn₅₃In₃₅Zn₁₂ oxide", "nominal_atomic_percent": {"In": 12.94, "O": 63.03, "Sn": 19.59, "Zn": 4.44}, "how_its_cells_were_made": "The learned potential PET-MAD-S 1.6 cooled 6 melts of about 100 atoms (starting temperature 3400 to 4000 K) at 76 to 230 K/ps, with its pressure corrected to DFT's, to 45% of their starting temperature, and then to 300 K in a few ps. VASP, in r²SCAN+rVV10 without spin, then relaxed each glass's atoms and volume at 0 K. Springs kept the hot anions from pairing. So fast a quench leaves more disorder than a real glass has, and the composition may really crystallise or unmix.", "cell": "Number 1 of 6. One cell's values scatter about the glass's.", "atoms_in_the_cell": {"In": 12, "O": 61, "Sn": 19, "Zn": 5}, "structure": {"method": "A learned potential's quench, last relaxed in r²SCAN+rVV10 by our DFT code.", "cubic_cell_side_angstrom": 10.627, "positions_angstrom": {"In": [[1.89, 6.49, 4.75], [7.18, 9.22, 10.59], [3.07, 1.73, 8.09], [8.03, 4.57, 8.06], [10.02, 0.4, 3.37], [10.51, 7.36, 9.43], [8.04, 5.76, 0.34], [7.0, 9.87, 4.57], [2.15, 9.35, 7.66], [8.35, 2.04, 0.62], [4.07, 4.7, 3.16], [5.42, 3.73, 10.31]], "O": [[7.04, 1.18, 3.46], [1.85, 0.85, 0.86], [8.11, 7.73, 1.01], [1.39, 5.63, 9.6], [3.86, 5.67, 5.21], [6.15, 6.09, 6.75], [4.04, 9.98, 1.17], [6.64, 4.53, 1.42], [1.19, 2.46, 6.06], [2.22, 8.37, 5.86], [9.74, 2.06, 2.33], [3.77, 2.8, 6.24], [8.27, 3.84, 3.72], [7.54, 6.88, 4.47], [6.57, 5.35, 9.47], [1.05, 4.02, 1.21], [3.66, 4.51, 0.86], [8.76, 9.37, 3.35], [4.22, 0.7, 3.88], [0.15, 9.69, 1.65], [5.78, 3.98, 4.45], [10.13, 8.12, 7.4], [0.44, 4.6, 4.18], [7.41, 2.8, 9.47], [5.36, 6.39, 3.06], [2.81, 2.98, 3.13], [6.65, 10.18, 8.72], [10.59, 7.6, 4.31], [5.33, 8.83, 5.63], [9.42, 5.55, 9.33], [6.61, 0.94, 6.06], [3.58, 10.4, 8.8], [10.13, 1.74, 10.2], [7.56, 7.67, 8.65], [2.94, 8.57, 3.38], [4.95, 2.26, 8.8], [2.11, 2.89, 9.63], [2.39, 5.91, 2.86], [9.42, 9.38, 9.78], [5.86, 9.33, 2.88], [10.08, 10.59, 5.52], [9.23, 3.97, 0.65], [5.49, 8.03, 10.26], [3.24, 7.47, 0.79], [9.04, 5.9, 2.46], [1.5, 0.34, 3.84], [1.32, 5.6, 6.6], [8.69, 0.75, 7.89], [0.98, 0.49, 8.22], [1.49, 8.89, 9.68], [0.26, 6.98, 0.93], [2.92, 0.28, 6.2], [7.03, 0.47, 0.83], [4.71, 2.17, 1.16], [9.06, 5.4, 6.38], [10.17, 3.36, 7.96], [4.28, 5.0, 8.29], [9.22, 2.59, 5.68], [3.64, 7.64, 8.37], [7.98, 8.86, 6.08], [6.74, 3.38, 6.88]], "Sn": [[4.93, 4.42, 6.44], [0.42, 10.6, 10.3], [8.41, 9.36, 7.94], [2.69, 1.81, 4.77], [6.66, 1.46, 8.06], [3.73, 9.59, 4.87], [2.7, 2.64, 1.03], [9.08, 7.26, 5.71], [10.28, 1.37, 6.93], [2.04, 5.93, 0.92], [0.2, 3.76, 9.85], [0.01, 4.16, 6.06], [3.68, 8.92, 10.12], [5.62, 6.9, 8.53], [9.69, 7.94, 2.27], [5.45, 0.55, 2.15], [7.27, 2.54, 4.95], [10.01, 4.05, 2.6], [7.12, 5.37, 3.22]], "Zn": [[5.55, 7.01, 5.07], [4.53, 7.99, 2.23], [2.21, 10.01, 2.18], [0.76, 9.33, 5.04], [2.59, 5.85, 8.06]]}}, "density": {"method": "The volume that VASP's r²SCAN+rVV10 gave after the learned potential's quench.", "known_error": "It was 4% from the measured density (root mean square) in 45 oxide glasses and dense films.", "g_per_cm3": 6.83}, "thermal_conductivity": {"method": "Calculated by the harmonic theory of Allen and Feldman, in r²SCAN+rVV10 without spin, by our plane-wave PAW DFT code. That relaxed the cell's atoms again at its volume, to 0.003 eV/Å, and found its force constants by perturbation theory, at 500 eV and Γ. They were interpolated to 4×4×4 wavevectors, with the long-ranged forces of the Born charges. A mode's diffusivity sums its couplings to the others by the heat flux, and we gave that sum's delta function a Gaussian's standard deviation of 1.1 meV, which is four spacings of the lower half of the modes. The modes have Bose–Einstein statistics, and the structure is frozen at every temperature. Anharmonicity, the long free paths of sound waves, any electrons' heat and a film's interfaces are left out.", "known_error": "It usually reads low, and it failed its check on films. For about 55 bulk oxide glasses at room temperature, it gave a median 0.8 of the measured value, and 0.65 to 1.1 for eight in ten. About a quarter of those were measured as diffusivities, which we multiplied by our own heat capacities. For 19 oxide and nitride films the median was 0.8 too, but that range was 0.5 to 1.6, and it predicted the changes between one laboratory's films no better than assuming none. In–Zn and In–Ga–Zn oxides read 0.45 to 0.75, and no oxide of Hf or Zr could be checked. Other temperatures are nearly unchecked, and the cold values can be much lower still, as Si₃N₄'s was at 100 K.", "at_300_k_w_per_m_k": 0.879, "along_x_y_and_z_at_300_k_w_per_m_k": [0.847, 0.872, 0.919], "by_temperature_w_per_m_k": {"100 K": 0.479, "150 K": 0.641, "200 K": 0.752, "250 K": 0.827, "300 K": 0.879, "400 K": 0.942, "500 K": 0.976, "600 K": 0.996}}, "dielectric_response": {"method": "Perturbation theory in r²SCAN+rVV10 by our DFT code, on a shifted 2×2×2 mesh, with the ions' part from the harmonic modes at Γ. One soft mode can dominate that part in a cell.", "known_error": "These weren't themselves checked against measurements. In 356 oxide cells both constants were a median 2% above those of a method in VASP, whose static constant erred by about 25% against measured oxides. That one was 1.6 to 1.8 times too high for five of nine films with much La or Zr, and only 0.4 to 0.6 of the four highest measured constants, those of Nb₂O₅, SrTa₂O₆, LaLuO₃ and a bismuth borate.", "electronic_dielectric_constant": 4.49, "static_dielectric_constant": 16.9, "mean_born_charges_e": {"In": 3.43, "O": -2.14, "Sn": 4.12, "Zn": 2.19}}, "notes_on_the_results": {"remarks": ["1 of the 6 melts showed Bragg peaks at first, and ended amorphous only when cooled again, faster."]}, "run_times": ["r²SCAN+rVV10 relaxation, perturbation theory with a field and Allen–Feldman sums in our DFT code (97 atoms): 724 s on 16 vCPUs (AMD EPYC)."]}